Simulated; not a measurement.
{"formula": "TmZnSn2", "space_group": "P4/nmm", "property": "Bader charges", "method": {"name": "r²SCAN, with Bader's analysis of the density", "program": "our DFT code", "known_error": "In our tests on ten compounds of lanthanides with 4f in the core, our DFT code's charge on the lanthanide was 0.03 to 0.08 e higher than VASP's, and no other element's differed by more."}, "notes": ["Sites are numbered by element in the order of the structure's list, and are given only where an element's atoms differ by 0.05 e or more.", "A Bader charge is not an oxidation state: in a salt it's usually smaller, and in an alloy it also counts how the atoms share the space.", "Our own script averages the atoms' charges, and gives any maximum of the density on a bond between two like atoms of a non-metal or metalloid to those atoms.", "Electrons between the atoms, as in an electride, count as an atom's unless the density has a maximum there.", "The values leave out spin–orbit coupling.", "The remaining notes are on the crystal's structure and ground state.", "Tm is calculated as trivalent, with its 4f electrons held in the core, so their moment and levels are left out. Its PAW file is pslibrary's, regenerated with an added f projector that was set by agreement with VASP.", "r²SCAN puts grey tin, the reference for Sn, about 0.1 eV per atom too far below white tin, the metal (against the real difference in Mehl et al., arXiv:2010.07168). So a metal's formation energy can be about 0.1 eV too high for each Sn atom, as our fit to measured intermetallics also finds, with a wide scatter. That changes its energy above the hull only where elemental Sn is a competing phase.", "The ground state's values with spin–orbit coupling are our DFT code's without it, plus the changes that VASP finds in r²SCAN, since our DFT code can't add it with our PAW files that hold 4f electrons in the core."], "values": {"mean_charges_e": {"Tm": 1.47, "Zn": -0.19, "Sn": -0.64}, "charges_of_unlike_sites_e": {"Sn1": -0.55, "Sn2": -0.73}, "mean_basin_volumes_Å3": {"Tm": 16.9, "Zn": 17.4, "Sn": 27.9}}, "structure": {"origin_choice": 2, "cell": {"a": 4.3, "c": 9.745}, "sites": [["Tm", "2c", 0.25, 0.25, 0.2496], ["Zn", "2a", 0.75, 0.25, 0], ["Sn", "2b", 0.75, 0.25, 0.5], ["Sn", "2c", 0.25, 0.25, 0.8179]], "relaxed_in": "r²SCAN", "starting_structure": "a calculated one from the Materials Project"}, "ground_state": {"method": "r²SCAN", "program": "our DFT code", "energy_above_hull_meV_per_atom": 33, "magnetic_order_without_4f_moments": "none"}, "run_times": {"this_property": ["Our DFT code, r²SCAN single point with Bader charges (8 atoms, 486 k-points): 21 s on 4 vCPUs (AMD EPYC)."]}}